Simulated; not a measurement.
{"formula": "Sr2MnTaO6", "space_group": "C2/m", "property": "magnetic ground state among collinear orders", "method": {"name": "r²SCAN+U (U = 1.7 eV on Mn)", "program": "dft", "known_error": "On oxides and halides with a U in our tests, it told rightly whether a magnet has a net moment or is an antiferromagnet in 158 of 184, missed measured ordered moments by 0.3 μB on average, and gave an order to 10 of 11 that really have none. Its competing phases and elements may have used any of our builds. Put on one zero, their energies agreed within 0.13 meV per atom in nine of ten, but about one magnetic run in fifty ended in another state."}, "notes": ["The moments are spins alone, and a site's is that within a sphere whose radius is about 0.4 of its atom's shortest bond.", "A label such as O1 counts that element's sites, in the structure's order.", "The values with spin–orbit coupling rest on a further run, with no atom moved and the spins started along c. All the others leave it out.", "In our tests on oxides, the gap in r²SCAN with a U missed measured ones by 0.5 eV on average, and was about as often too wide as too narrow.", "With a U, an order of the d orbitals can distort a crystal far more than it really does."], "caution": "Some of these results are doubtful; see the notes after them.", "structure": {"cell": {"a": 9.932, "b": 5.487, "c": 5.512, "beta": 123.24}, "sites": [["Sr", "4i", 0.251, 0, 0.758], ["Mn", "2a", 0, 0, 0], ["Ta", "2d", 0, 0.5, 0.5], ["O", "4i", 0.2658, 0, 0.3173], ["O", "8j", 0.027, 0.2462, 0.7808]], "relaxed_in": "r²SCAN+U (U = 1.7 eV on Mn)", "starting_structure": "a calculated one from the Materials Project"}, "values": {"magnetic_order": "antiferromagnetic", "kind_of_order_is_decided_in_this_method": true, "net_moment_μB_per_formula_unit": 0.0, "site_moments_μB": {"Mn": [3.31, -3.31], "O1": [0.05, -0.05]}, "with_spin_orbit": {"sizes_of_spin_moments_μB": {"Mn": 3.31}}, "without_it_on_the_same_k_points": {"sizes_of_spin_moments_μB": {"Mn": 3.31}}, "list_of_orders": [{"order": "the ground state's order (spins opposed in all of the Mn–Mn pairs at 5.49 Å, all at 5.51 Å and half at 5.67 Å)", "energy_meV_per_magnetic_atom": -9.2}, {"order": "spins opposed in all of the Mn–Mn pairs at 5.49 Å, none at 5.51 Å and half at 5.67 Å", "energy_meV_per_magnetic_atom": -6.6}, {"order": "spins opposed in none of the Mn–Mn pairs at 5.49 Å, all at 5.51 Å and none at 5.67 Å", "energy_meV_per_magnetic_atom": -6.6}, {"order": "spins opposed in none of the Mn–Mn pairs at 5.49 Å, all at 5.51 Å and all at 5.67 Å", "energy_meV_per_magnetic_atom": -5.6}, {"order": "parallel spins", "energy_meV_per_magnetic_atom": 0}]}, "ground_state": {"method": "r²SCAN+U", "program": "dft", "energy_above_hull_meV_per_atom": 0}, "notes_on_the_results": {"notes": ["By their coarse meshes of k-points, the list's energies can be several meV off.", "The crystal's relaxation began in space group Fm-3m with 10 atoms in the primitive cell, and didn't keep that symmetry.", "Spins are opposed in all of the Mn–Mn pairs at 5.49 Å and in all at 5.51 Å. The spins form alternating (1 1 −1) layers, 3.9 Å apart. In the usual cubic axes of the undistorted crystal, they are (100) layers.", "This is the lowest state found from six collinear starts. The list's distances and energies, per Mn, are from rougher runs with fewer k-points, on the structure relaxed from parallel spins. With the full k-points, and relaxed only where that promised a gain, this state lies 9.2 meV per Mn below parallel spins. Relaxing this order promised next to no gain, so its structure is the one to which the parallel start relaxed. The list leaves out further states, from −5.0 up.", "The electrons with a U may settle in several states, and this is the lowest that a search found in this cell. The orbitals with a U have less symmetry than the starting structure, and the atoms were free to follow. A run that starts from free atoms' orbitals, with high parallel spins, ends instead in a metal. That lies 4 meV per atom above the lowest state that a search of the orbitals finds, with both on a starting guess that a learned potential had relaxed and DFT hadn't."]}}